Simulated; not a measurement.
{"material": "amorphous SiO₂/largely crystalline HfO₂ with an oxide layer of 75% Lu and 25% La", "family": "dipole layers between amorphous silica and largely crystalline hafnia", "design": {"dopant": "La", "codopant": "Lu", "share": 75}, "added_cations_1e14_per_cm2": {"La": 1.81, "Lu": 5.44}, "method": "Learned potentials made this structure. NEP89 quenched the two films, and PET-MAD relaxed them, and then, with every mass set to 25 u, melted the middle of the stack at 5000 K, held it at 3200 K for 4.5 ps, cooled it to 1400 K in 9 ps and then to 100 K, and relaxed it. r²SCAN at 500 eV (PAW, Γ point, dipole correction) then relaxed it for up to 12 steps, towards 0.12 eV/Å. Atoms tagged 0 stayed where the potentials put them, and those tagged 2 moved as one body. The undoped stacks' and crystalline oxides' values were calculated beforehand in the DFT code, with the same PAW files. A threshold shift is the vacuum step of a blank, which is the same stack with a layer of HfO₂, less this stack's.", "check_against_measurements": "This method missed its check: for six elements, differences between mean shifts were 0.32 V off, where 0.25 was allowed and predicting no change gives 0.44. That supports a large change's direction, and not its size. The other quantities are unchecked. No measured shift was compared for Lu.", "limits": "There is no silicon channel, gate metal or fixed charge, and the layer was put at the interface by hand. The potentials have no explicit long-range electrostatics. PET-MAD's energies favour large dipoles more than r²SCAN's do, so it probably exaggerates differences between layers. The slab's free faces can set its gap. The melt's height is fixed by an assumed volume for each oxide, which the added thickness mostly repeats.", "note": "This is one small glass. Its step scatters from glass to glass by 0.6 to 1.2 V, depending on the layer, so only the mean of many is a prediction. A state's shares are as the DFT code divides it among the atoms, and another division would give other shares.", "zero_of_the_shifts": "The blank only adds HfO₂ to HfO₂, which should shift nothing, yet its vacuum step lies 0.26 ± 0.05 V from that of the stack with no layer, for an unknown cause. So the zero of these shifts is unsure by about that much, and those from the blank were mostly more negative than the measured ones.", "threshold_shift_of_all_cells_V": {"mean": -0.294, "standard_error": 0.073, "cells": 128, "mean_from_the_stack_with_no_layer": -0.029}, "r2SCAN": {"vacuum_step_hafnia_less_silica_eV": -0.564, "slab_gap_eV": 4.264, "highest_filled_state_shares": {"O": 0.93, "Si": 0.0, "Hf": 0.04, "Lu": 0.02, "La": 0.0}, "lowest_empty_state_shares": {"O": 0.43, "Si": 0.03, "Hf": 0.5, "Lu": 0.02, "La": 0.03}, "threshold_shift_V": 0.017, "largest_force_left_eV_per_angstrom": 0.079, "dopants": {"La": {"effective_coordination_number": 5.43, "oxygen_bond_angstrom": 2.437, "share_of_its_oxygens_on_Si": 0.67, "share_of_its_oxygens_on_Hf": 0.67}, "Lu": {"effective_coordination_number": 5.25, "oxygen_bond_angstrom": 2.195, "share_of_its_oxygens_on_Si": 0.38, "share_of_its_oxygens_on_Hf": 0.71}}, "Si_O_Si_bridges": 37, "oxygens_on_one_Si": 21, "O_O_bonds": 0}, "structure_from_the_learned_potentials": {"cell_angstrom": [10.5, 10.5, 29.0], "elements": "O O Si Si O O O O O Si O O O Si Si Si O O Si O Si O O Si O Si O Si O O O O O O O Si Si O Si O Si Si Si O O O Si Si O Si O O O O Si O O Si O O O O O O Si O O O O O Si O Hf O O O O Hf Hf Hf O O O O O Hf O Hf O Hf O O O O Hf Hf O O Hf O O O Hf Hf Hf O O O O Hf O O Hf O O Hf Hf O O O O O O O O Hf O Hf O O O O Hf O O O Hf Hf O Hf O O Hf O Lu Lu O O O O Lu O O O O La Lu La O O Lu Lu O O", "tags": "01011100010100111110101100111011011000000010000101000001101110110101001122121222111121212111222212121112122211222112112212211112111212212221121211111111111111111111", "positions_angstrom": [[4.548, 9.423, 6.15], [9.844, 3.763, 9.082], [1.286, 8.733, 8.759], [2.366, 2.053, 9.094], [6.892, 3.88, 13.116], [4.832, 7.678, 13.911], [8.358, 1.677, 8.32], [8.595, 7.397, 7.613], [8.01, 4.345, 7.425], [5.631, 7.985, 12.489], [7.079, 8.586, 5.66], [2.58, 0.893, 10.182], [4.397, 6.359, 8.536], [4.321, 5.8, 7.04], [10.341, 5.695, 16.488], [1.595, 0.207, 11.237], [5.688, 9.583, 12.311], [8.933, 1.814, 17.215], [9.5, 4.729, 10.303], [0.946, 1.65, 8.302], [9.359, 7.382, 9.031], [2.76, 8.645, 8.071], [6.251, 1.449, 9.692], [4.468, 5.994, 10.191], [8.089, 6.135, 5.434], [7.242, 4.876, 6.08], [5.028, 7.239, 11.135], [8.469, 3.924, 12.924], [1.118, 8.971, 18.199], [6.336, 0.711, 5.178], [9.982, 8.556, 12.446], [2.896, 5.828, 10.671], [6.229, 2.314, 7.217], [4.426, 3.696, 16.173], [5.219, 4.615, 10.518], [0.662, 1.818, 6.691], [0.393, 9.435, 6.084], [3.767, 2.085, 8.152], [6.037, 2.273, 5.62], [2.039, 2.406, 6.115], [8.977, 3.139, 7.889], [6.831, 1.205, 8.218], [5.969, 0.272, 13.404], [0.237, 0.528, 5.785], [6.647, 10.227, 7.597], [4.456, 2.57, 5.479], [3.451, 2.866, 6.734], [10.038, 9.321, 11.098], [1.895, 8.942, 5.642], [1.938, 4.594, 11.035], [9.952, 2.892, 6.606], [6.951, 3.549, 5.108], [3.434, 4.455, 7.016], [9.718, 8.455, 5.491], [8.378, 7.651, 6.026], [8.529, 3.813, 11.262], [2.179, 3.421, 9.926], [3.227, 8.516, 6.497], [7.597, 0.243, 13.733], [0.388, 5.096, 11.007], [2.001, 4.082, 12.577], [3.613, 6.975, 6.17], [9.394, 2.78, 13.684], [7.086, 7.339, 12.87], [6.135, 9.835, 6.099], [8.8, 6.112, 9.856], [0.512, 7.299, 8.935], [9.114, 8.769, 9.897], [0.296, 9.447, 7.697], [5.799, 5.492, 6.474], [4.738, 5.042, 17.016], [1.277, 9.198, 10.366], [1.416, 0.123, 22.362], [5.251, 8.877, 21.883], [6.653, 2.042, 18.279], [0.047, 0.127, 23.835], [6.506, 7.051, 20.259], [9.253, 1.873, 23.463], [1.415, 7.123, 22.361], [9.253, 8.871, 23.465], [6.225, 5.026, 17.758], [5.427, 1.629, 12.776], [1.224, 0.135, 20.259], [0.886, 7.167, 20.11], [5.296, 7.126, 23.841], [5.219, 8.845, 19.707], [8.108, 0.123, 23.891], [8.051, 3.609, 17.819], [2.528, 1.873, 22.079], [5.242, 5.575, 19.806], [1.211, 3.616, 20.259], [9.17, 3.302, 19.422], [0.048, 7.126, 23.836], [8.107, 3.624, 23.89], [4.0, 8.872, 23.466], [6.664, 7.123, 22.367], [8.534, 5.597, 18.639], [0.0, 5.379, 21.878], [5.153, 8.562, 16.116], [7.776, 1.873, 22.079], [7.038, 7.477, 15.78], [6.549, 0.043, 20.12], [5.264, 1.701, 19.751], [1.415, 3.623, 22.362], [10.404, 9.089, 19.726], [8.107, 7.122, 23.892], [5.296, 0.125, 23.84], [7.776, 5.374, 22.078], [3.12, 1.107, 16.159], [0.146, 1.916, 19.726], [7.778, 8.872, 22.079], [5.296, 3.625, 23.841], [4.0, 5.372, 23.467], [9.292, 0.388, 19.542], [5.268, 10.41, 14.897], [4.001, 1.872, 23.468], [0.555, 4.249, 13.95], [3.994, 10.422, 19.776], [0.001, 8.877, 21.879], [5.25, 5.378, 21.884], [0.891, 5.455, 17.757], [0.047, 3.624, 23.834], [2.855, 3.624, 23.89], [3.707, 5.109, 18.298], [1.333, 2.928, 15.194], [7.828, 0.241, 18.131], [5.927, 3.674, 20.232], [6.665, 0.122, 22.368], [5.922, 7.945, 17.99], [6.864, 2.341, 15.659], [3.915, 7.238, 19.827], [2.856, 0.123, 23.89], [8.63, 1.313, 15.203], [0.0, 1.878, 21.877], [2.529, 8.873, 22.075], [8.594, 8.68, 18.734], [9.252, 5.373, 23.464], [6.664, 3.624, 22.367], [5.249, 1.878, 21.883], [5.194, 1.551, 16.427], [8.13, 10.065, 16.288], [2.855, 7.123, 23.889], [7.809, 7.188, 17.722], [2.528, 5.373, 22.077], [2.604, 0.081, 18.155], [2.386, 3.19, 17.119], [9.281, 4.443, 16.364], [10.297, 0.175, 14.858], [2.169, 0.231, 12.686], [9.25, 5.237, 13.436], [10.348, 5.212, 19.75], [3.464, 8.675, 17.157], [3.994, 2.114, 18.283], [10.439, 0.416, 11.204], [4.599, 6.347, 16.105], [8.866, 8.569, 14.453], [2.333, 7.167, 18.344], [6.231, 5.766, 14.348], [9.552, 7.113, 16.514], [1.215, 1.769, 18.074], [1.69, 0.912, 14.598], [6.083, 2.842, 11.209], [5.668, 10.349, 17.448], [0.856, 5.719, 15.208]]}, "structure_after_r2SCAN": {"cell_angstrom": [10.5, 10.5, 29.0], "elements": "O O Si Si O O O O O Si O O O Si Si Si O O Si O Si O O Si O Si O Si O O O O O O O Si Si O Si O Si Si Si O O O Si Si O Si O O O O Si O O Si O O O O O O Si O O O O O Si O Hf O O O O Hf Hf Hf O O O O O Hf O Hf O Hf O O O O Hf Hf O O Hf O O O Hf Hf Hf O O O O Hf O O Hf O O Hf Hf O O O O O O O O Hf O Hf O O O O Hf O O O Hf Hf O Hf O O Hf O Lu Lu O O O O Lu O O O O La Lu La O O Lu Lu O O", "tags": "01011100010100111110101100111011011000000010000101000001101110110101001122121222111121212111222212121112122211222112112212211112111212212221121211111111111111111111", "positions_angstrom": [[4.548, 9.423, 6.15], [9.84, 3.778, 9.078], [1.286, 8.733, 8.759], [2.371, 2.019, 9.086], [6.729, 3.809, 13.073], [4.452, 7.854, 13.703], [8.358, 1.677, 8.32], [8.595, 7.397, 7.613], [8.01, 4.345, 7.425], [5.296, 8.158, 12.312], [7.079, 8.586, 5.66], [2.59, 0.845, 10.15], [4.397, 6.359, 8.536], [4.321, 5.8, 7.04], [10.008, 5.322, 16.161], [1.626, 0.122, 11.196], [5.329, 9.722, 12.016], [8.624, 1.379, 16.959], [9.418, 4.676, 10.33], [0.946, 1.65, 8.302], [9.368, 7.392, 9.028], [2.76, 8.645, 8.071], [6.218, 1.453, 9.667], [4.252, 6.069, 10.156], [8.089, 6.135, 5.434], [7.242, 4.876, 6.08], [4.659, 7.384, 11.013], [8.298, 3.888, 12.851], [0.715, 8.607, 17.794], [6.336, 0.711, 5.178], [9.901, 8.471, 12.35], [2.649, 5.86, 10.472], [6.229, 2.314, 7.217], [4.059, 3.394, 15.809], [5.019, 4.762, 10.703], [0.662, 1.818, 6.691], [0.393, 9.435, 6.084], [3.767, 2.085, 8.152], [6.037, 2.273, 5.62], [2.039, 2.406, 6.115], [8.977, 3.139, 7.889], [6.831, 1.205, 8.218], [5.639, 0.37, 13.137], [0.237, 0.528, 5.785], [6.647, 10.227, 7.597], [4.456, 2.57, 5.479], [3.451, 2.866, 6.734], [10.001, 9.323, 11.067], [1.895, 8.942, 5.642], [1.921, 4.538, 11.012], [9.952, 2.892, 6.606], [6.951, 3.549, 5.108], [3.434, 4.455, 7.016], [9.718, 8.455, 5.491], [8.378, 7.651, 6.026], [8.29, 3.832, 11.154], [2.178, 3.379, 9.909], [3.227, 8.516, 6.497], [7.266, 0.373, 13.35], [0.288, 4.778, 11.203], [2.198, 4.128, 12.543], [3.613, 6.975, 6.17], [9.236, 2.682, 13.438], [6.721, 7.446, 12.656], [6.135, 9.835, 6.099], [8.868, 6.127, 9.897], [0.512, 7.299, 8.935], [9.108, 8.815, 9.822], [0.296, 9.447, 7.697], [5.799, 5.492, 6.474], [4.349, 4.76, 16.62], [1.279, 9.158, 10.353], [1.003, -0.27, 21.981], [4.838, 8.485, 21.502], [6.311, 1.672, 17.981], [-0.365, -0.266, 23.454], [6.101, 6.645, 19.861], [8.84, 1.48, 23.081], [1.003, 6.73, 21.98], [8.84, 8.479, 23.084], [5.813, 4.77, 17.395], [5.033, 1.739, 12.584], [0.829, -0.257, 19.862], [0.5, 6.789, 19.728], [4.883, 6.733, 23.46], [4.798, 8.48, 19.351], [7.695, -0.27, 23.51], [7.668, 3.224, 17.386], [2.115, 1.48, 21.697], [4.834, 5.179, 19.438], [0.822, 3.212, 19.865], [8.763, 2.919, 19.058], [-0.364, 6.733, 23.454], [7.695, 3.231, 23.508], [3.588, 8.479, 23.085], [6.252, 6.731, 21.986], [8.148, 5.187, 18.223], [-0.412, 4.986, 21.497], [4.827, 8.442, 15.819], [7.363, 1.481, 21.698], [6.604, 7.101, 15.41], [6.164, -0.372, 19.756], [4.902, 1.323, 19.404], [1.003, 3.231, 21.98], [10.011, 8.692, 19.337], [7.694, 6.73, 23.511], [4.884, -0.268, 23.459], [7.364, 4.982, 21.697], [2.814, 0.8, 15.946], [-0.3, 1.527, 19.322], [7.366, 8.48, 21.698], [4.884, 3.232, 23.46], [3.587, 4.98, 23.086], [8.878, -0.035, 19.23], [5.0, 10.435, 14.608], [3.588, 1.479, 23.087], [0.463, 4.112, 13.637], [3.614, 10.08, 19.427], [-0.411, 8.485, 21.498], [4.837, 4.985, 21.503], [0.528, 5.078, 17.451], [-0.365, 3.232, 23.452], [2.443, 3.231, 23.508], [3.298, 4.78, 17.89], [1.128, 2.737, 14.877], [7.451, -0.163, 17.78], [5.56, 3.303, 19.872], [6.252, -0.27, 21.987], [5.592, 7.711, 17.63], [6.661, 2.282, 15.564], [3.52, 6.866, 19.442], [2.443, -0.27, 23.509], [8.362, 1.093, 14.908], [-0.412, 1.485, 21.495], [2.116, 8.481, 21.694], [8.239, 8.283, 18.286], [8.839, 4.98, 23.082], [6.252, 3.231, 21.986], [4.837, 1.486, 21.502], [4.888, 1.39, 16.167], [7.658, 9.782, 15.838], [2.442, 6.73, 23.507], [7.376, 6.768, 17.338], [2.115, 4.981, 21.696], [2.201, -0.264, 17.841], [2.018, 2.936, 16.922], [9.045, 4.012, 16.018], [9.961, -0.049, 14.604], [2.2, 0.023, 12.633], [9.106, 5.198, 13.284], [9.929, 4.803, 19.38], [3.142, 8.395, 16.859], [3.645, 1.885, 18.005], [10.472, 0.396, 11.187], [4.153, 6.053, 15.702], [8.53, 8.211, 14.218], [1.951, 6.821, 17.964], [5.519, 5.669, 13.816], [9.146, 6.699, 16.149], [0.822, 1.422, 17.69], [1.387, 0.687, 14.436], [5.938, 2.896, 11.14], [5.288, 10.102, 17.115], [0.648, 5.485, 14.986]]}, "run_times": ["melt and quench of 2 cells with the learned potential PET-MAD, 64 runs (164 atoms): 2,063 to 4,478 s each on 4 vCPUs (AMD EPYC, Intel Xeon).", "r²SCAN relaxation, 128 runs (164 atoms): 134 to 1,118 s each on 16 vCPUs (AMD EPYC, Intel Xeon).", "HSE06 single point, 4 runs (164 atoms): 460 to 933 s each on 16 vCPUs (AMD EPYC, Intel Xeon)."]}